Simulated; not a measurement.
{"formula": "Pt3Al2", "space_group": "P-3m1", "property": "relaxed structure and formation energy", "method": {"name": "r²SCAN", "program": "our DFT code", "known_error": "On alloys and other crystals with few anions or none in our tests, it missed measured formation enthalpies by 0.05 eV per atom and volumes by 1.5% on average. Its competing phases and elements may have used any of our builds. Put on one zero, their energies agreed within 0.13 meV per atom in nine of ten, but about one magnetic run in fifty ended in another state."}, "notes": ["A learned potential took the relaxation's first steps, and DFT finished it. No distortion of lower symmetry was looked for, except any that an order of spins or orbitals brings, so the crystal may be unstable against one.", "The values with spin–orbit coupling rest on a further run, with no atom moved. All the others leave it out. In our tests on six compounds, our DFT code and VASP differed by 0.01 eV per atom on average in the coupling's effect on the formation energy.", "The hull is built from a list of measured and predicted phases of these elements, in the same method. Most of those were relaxed by a learned potential and then loosely by DFT, which in a few left the potential's cell as it was.", "In our tests the cohesive energies of 22 transition metals missed by 0.4 eV per atom on average, and a compound carries its elements' errors in proportion.", "The states at the Fermi level are averaged over about 0.1 eV.", "A label such as Pt1 counts that element's sites, in the structure's order.", "The formation energy is relative to fcc Pt and fcc Al."], "structure": {"cell": {"a": 4.155, "c": 5.182}, "sites": [["Pt", "1a", 0, 0, 0], ["Pt", "2d", "1/3", "2/3", 0.3316], ["Al", "2d", "1/3", "2/3", 0.8163]], "relaxed_in": "r²SCAN", "before_relaxation": {"source": "a calculated one from the Alexandria database", "space_group": "P-3m1", "cell": {"a": 4.191, "c": 5.224}, "sites": [["Pt", "1a", 0, 0, 0], ["Pt", "2d", "1/3", "2/3", 0.3306], ["Al", "2d", "1/3", "2/3", 0.8149]]}}, "values": {"formation_energy_eV_per_atom": -0.92, "energy_above_hull_meV_per_atom": 70, "cohesive_energy_eV_per_atom": 5.77, "band_gap_eV": 0.0, "states_at_fermi_level_per_eV_per_atom": 0.6, "unenhanced_sommerfeld_coefficient_mJ_per_K2_per_mol_of_atoms": 1.42, "density_g_per_cm3": 13.7, "volume_Å3_per_atom": 15.5, "magnetic_order": "none", "formation_energy_with_spin_orbit_eV_per_atom": -0.883, "band_gap_with_spin_orbit_eV": 0.0, "states_at_fermi_level_with_spin_orbit_per_eV_per_atom": 0.62, "dimensions_of_bonding": 3, "is_polar": false, "nearest_neighbours_Å": {"Pt–Al": 2.51}, "neighbours": {"Pt1": "6 Al at 2.58 Å and 6 Pt at 2.95 Å", "Pt2": "5 Al (1 at 2.51, 3 at 2.52 and 1 at 2.67 Å) and 6 Pt (3 at 2.95 and 3 at 2.97 Å)", "Al": "8 Pt at 2.51 to 2.67 Å"}, "shortest_distances_of_other_pairs_Å": {"Al–Al": 3.06}, "lowest_mixture_of_other_formulas": [{"formula": "Pt5Al3", "space_group": "Pbam", "share_of_atoms": 0.8, "formation_energy_eV_per_atom": -0.96, "structure_is_from": "the Materials Project"}, {"formula": "PtAl", "space_group": "P2_13", "share_of_atoms": 0.2, "formation_energy_eV_per_atom": -1.11, "structure_is_from": "the Materials Project"}], "energy_above_that_mixture_meV_per_atom": 70}, "notes_on_the_results": {"notes": ["Another structure of this formula, one built by analogy with a form of Pt₃In₂, in space group P6_3/mmc, lies 7 meV per atom below the crystal. That structure has a formation energy of −0.927 eV per atom and 16.5 Å³ per atom, and is listed with 20 atoms in its primitive cell. On its own mesh of k-points, that structure's gap is zero in r²SCAN.", "No lower state came from starting with parallel spins."]}, "run_times": {"relaxation_and_ground_state": ["The learned potential PET-MAD, first guess at the structure, which DFT may not use (5 atoms): 11 s on 4 vCPUs (Intel Xeon).", "Our DFT code, r²SCAN single point, 5 runs (5 atoms): from 5 s (525 k-points, light settings) to 8 s (1,152 k-points) on 4 vCPUs, summing to 33 s.", "Our DFT code, r²SCAN relaxation (5 atoms, 525 k-points, 6 steps): 10 s on 4 vCPUs (AMD EPYC).", "Our DFT code, r²SCAN relaxation (5 atoms, 1,152 k-points, 4 steps): 6 s on 16 vCPUs (Intel Xeon).", "Our DFT code, r²SCAN single point with band energies (5 atoms, 800 k-points, bands at 330 k-points): 16 s on 4 vCPUs (Intel Xeon).", "Our DFT code, r²SCAN single point with density of states (5 atoms, 288 k-points, 2,304-point k-mesh for the density of states): 11 s on 4 vCPUs (Intel Xeon).", "Our DFT code, r²SCAN+SOC single point with density of states (5 atoms, 288 k-points, 2,304-point k-mesh for the density of states): 11 s on 16 vCPUs (AMD EPYC).", "Together these used 9.9 vCPU-minutes."]}}